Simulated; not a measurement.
{"material": "amorphous Si₄₇Se₅₃", "family": "selector and phase-change alloys", "design": {"base": "Se", "second": "Si", "second_percent": 47, "third": null, "third_percent": 0, "fourth": null, "fourth_percent": 0}, "nominal_atomic_percent": {"Se": 53.0, "Si": 47.0}, "method": "One cell of this glass, which learned potentials quenched from the melt and DFT then relaxed. One cell's values scatter about the glass's. The melts were cooled under a load, which was chosen to bring six trial glasses near their measured densities. So fast a quench leaves more disorder than a real glass has, and the composition may really crystallise or unmix. VASP then calculated the cells in r²SCAN+rVV10 at one k-point, without spin. A cell counts as relaxed if no force is over 0.15 eV/Å. A learned potential proposes how the ions follow a strain or a field, and directions in which it slides are pinned. That can leave one cell's modulus a fifth too high. The moduli are Voigt's averages, an upper bound. Neighbours are counted within 0.4 Å of the sum of their covalent radii but not across four-membered rings, and their means are over the atoms. The mean bond length averages each kind of bond's median. The formation energy is from the elements' crystals and molecules, whose runs had their own cutoff and k-meshes, with no correction. The electrons' responses are plain r²SCAN's. The spectrum is of independent electrons on a finer mesh, with the empty bands raised by HSE06's shift. Tauc's line is fitted where α is 100,000 to 400,000 per cm. The index is at 1550 nm, from that spectrum alone. The index leaves out the defects' absorption, below the Tauc gap or under 0.25 eV in r²SCAN. A nearly gapless cell's index can be a fifth from the others'.", "check_against_measurements": {"summary": "Against measurements on chalcogenide films and glasses, this method's mean error, and its root-mean-square error in a change, were: density 3% low and 4% (32 cases, and 1 with no value); Young's modulus 14% low and 20% (32 cases); index 7% high and 11% (18 cases); dielectric constant κ 4% high and 24% (8 cases, and 2 with no value); Tauc gap 22% low and 29% (27 cases). Over amorphous materials of all sorts, they were 1% high and 2% for 50 bond lengths, and 1% high and 13% for 53 coordination numbers. Between like materials the Tauc gap did no better than predicting no change. There were too few cases to judge dielectric constant κ. No formation energy or thermal conductivity was compared.", "properties": {"density": {"bar": "met", "least_change_taken_as_resolved": "10%"}, "Young's modulus": {"bar": "missed, with an error in a change of 20%, against a bar of 13% and 44% for predicting no change", "least_change_taken_as_resolved": "22%"}, "refractive index": {"bar": "missed, with an error in a change of 11%, against a bar of 3.5% and 22% for predicting no change", "least_change_taken_as_resolved": "13%"}, "mean bond length": {"bar": "missed, with an error in a change of 2.7% among films, against a bar of 2% and 22% for predicting no change", "least_change_taken_as_resolved": "4%"}, "mean coordination number": {"bar": "missed, with an error in a change of 13% (15% among films), against a bar of 10% and 69% for predicting no change", "least_change_taken_as_resolved": "17%"}}, "failed": {"Tauc gap, between like materials": "an error in a change of 29%, against a bar of 9% and 24% for predicting no change"}}, "atoms_in_the_cell": {"Se": 53, "Si": 47}, "density_g_per_cm3": 3.284, "youngs_modulus_gpa": 30.616, "mean_coordination": 2.96, "mean_bond_length_angstrom": 2.32, "formation_energy_ev_per_atom": -0.252, "bulk_modulus_gpa": 18.562, "shear_modulus_gpa": 12.495, "failures": [], "structure_from_the_learned_potential": {"cubic_cell_side_angstrom": 14.023, "positions_angstrom": {"Se": [[3.016, 7.848, 5.099], [13.244, 7.195, 5.559], [7.789, 4.578, 1.041], [5.795, 2.2, 3.222], [9.177, 7.937, 11.649], [2.645, 0.446, 12.365], [1.129, 7.919, 8.367], [0.387, 10.565, 5.624], [6.638, 4.833, 5.499], [13.223, 2.296, 4.219], [10.632, 5.658, 1.508], [5.744, 4.386, 11.93], [7.727, 11.656, 8.071], [0.427, 10.573, 0.416], [3.138, 3.141, 5.876], [13.753, 0.106, 0.959], [12.996, 4.618, 12.85], [3.406, 11.835, 7.736], [10.371, 4.302, 6.087], [5.953, 0.398, 7.894], [6.583, 1.3, 0.027], [1.958, 3.777, 11.392], [1.965, 6.981, 13.882], [0.217, 5.528, 2.783], [12.057, 8.652, 2.683], [7.637, 10.443, 13.881], [5.463, 7.212, 0.323], [10.384, 3.403, 9.823], [4.17, 5.592, 8.318], [10.592, 9.932, 5.699], [13.676, 4.314, 8.039], [11.325, 6.779, 8.687], [5.978, 10.831, 4.767], [7.533, 13.207, 2.289], [8.646, 0.857, 11.143], [7.634, 5.686, 8.997], [4.052, 5.262, 2.907], [3.871, 12.837, 2.389], [11.784, 12.376, 3.013], [3.819, 10.279, 0.144], [5.337, 8.223, 10.793], [5.612, 12.573, 11.59], [6.272, 8.48, 7.141], [13.118, 1.356, 11.513], [11.91, 0.913, 7.039], [10.478, 2.103, 0.146], [1.259, 13.791, 5.113], [9.494, 1.448, 4.111], [12.351, 11.358, 11.735], [13.184, 7.948, 11.75], [2.116, 1.302, 8.791], [2.752, 1.783, 1.884], [7.758, 7.576, 3.344]], "Si": [[9.969, 10.231, 7.841], [11.402, 4.553, 8.108], [4.806, 3.891, 4.552], [9.83, 12.316, 8.942], [9.394, 12.63, 11.28], [3.119, 9.02, 3.061], [9.785, 0.242, 7.589], [12.133, 0.633, 13.441], [4.79, 0.172, 3.996], [3.125, 1.937, 10.725], [7.559, 6.915, 1.112], [6.001, 3.534, 14.007], [2.022, 9.045, 0.92], [7.444, 9.136, 10.727], [6.963, 9.684, 2.826], [13.697, 6.689, 13.585], [11.06, 9.316, 0.696], [2.3, 11.819, 5.707], [8.953, 13.642, 5.44], [1.028, 8.44, 6.115], [6.816, 13.09, 4.452], [13.391, 3.482, 2.242], [8.814, 1.949, 8.954], [5.014, 9.024, 1.641], [11.227, 2.29, 5.331], [3.707, 11.155, 3.915], [12.645, 6.734, 1.668], [3.216, 0.845, 5.562], [1.007, 2.078, 12.573], [0.737, 2.187, 0.87], [5.801, 7.067, 8.891], [6.414, 0.684, 11.866], [6.123, 4.533, 7.698], [8.689, 11.272, 2.559], [6.503, 2.48, 8.698], [10.044, 11.791, 4.407], [5.397, 2.445, 10.738], [7.903, 9.354, 8.461], [8.944, 8.472, 13.884], [7.516, 11.257, 11.736], [10.961, 12.637, 13.082], [4.32, 3.394, 1.646], [3.676, 0.087, 7.673], [10.551, 11.521, 1.204], [12.772, 9.649, 13.164], [13.405, 6.576, 7.738], [11.763, 3.891, 0.664]]}}, "structure_relaxed_by_dft": {"cubic_cell_side_angstrom": 14.068, "positions_angstrom": {"Se": [[3.004, 7.882, 5.071], [13.189, 7.333, 5.564], [7.789, 4.284, 1.025], [5.794, 2.172, 3.154], [9.12, 8.043, 11.9], [2.602, 0.465, 12.377], [1.142, 7.873, 8.308], [0.313, 10.611, 5.628], [6.791, 4.639, 5.482], [13.172, 2.23, 4.19], [10.624, 5.55, 1.657], [5.745, 4.346, 11.971], [7.614, 11.794, 8.25], [0.402, 10.573, 0.56], [3.161, 3.18, 5.879], [13.769, 0.112, 1.0], [13.005, 4.674, 12.957], [3.133, 11.985, 7.846], [10.36, 4.322, 6.053], [5.835, 0.456, 7.849], [6.446, 1.122, 14.017], [1.898, 3.815, 11.494], [1.919, 6.975, 0.073], [0.114, 5.53, 2.898], [11.907, 8.674, 2.763], [7.636, 10.854, 13.779], [5.5, 7.065, 0.277], [10.416, 3.312, 9.777], [4.424, 5.941, 8.074], [10.428, 10.018, 5.84], [13.682, 4.324, 7.96], [11.322, 6.758, 8.68], [5.892, 11.046, 5.187], [7.408, 13.129, 2.395], [8.622, 0.949, 11.163], [7.744, 5.544, 9.114], [4.137, 5.246, 2.905], [3.87, 12.862, 2.488], [11.723, 12.465, 3.083], [3.91, 10.22, 0.149], [5.575, 8.493, 10.48], [5.612, 12.649, 11.317], [7.298, 8.376, 7.032], [13.106, 1.379, 11.6], [11.865, 0.93, 7.005], [10.5, 2.101, 0.148], [1.193, 13.875, 5.07], [9.419, 1.442, 4.091], [12.289, 11.352, 11.903], [13.237, 8.007, 11.931], [2.057, 1.469, 8.794], [2.732, 1.754, 1.854], [7.809, 7.31, 3.283]], "Si": [[10.928, 10.174, 8.227], [11.401, 4.536, 8.08], [4.878, 3.859, 4.546], [9.83, 12.28, 8.83], [9.478, 12.79, 11.187], [3.291, 9.121, 3.091], [9.756, 0.213, 7.583], [12.129, 0.613, 13.522], [4.78, 0.22, 4.041], [3.07, 1.998, 10.757], [7.673, 6.684, 1.037], [6.012, 3.394, 14.013], [2.088, 9.099, 1.009], [7.734, 9.318, 10.635], [7.466, 9.277, 2.177], [13.698, 6.732, 13.768], [10.93, 9.367, 0.764], [2.209, 11.886, 5.711], [8.884, 13.698, 5.467], [1.009, 8.489, 6.074], [6.728, 13.117, 4.602], [13.402, 3.486, 2.296], [8.771, 1.914, 8.952], [5.19, 8.928, 1.602], [11.155, 2.291, 5.304], [3.828, 11.218, 4.083], [12.564, 6.749, 1.781], [3.145, 0.892, 5.555], [0.961, 2.082, 12.65], [0.702, 2.19, 0.906], [6.231, 7.253, 8.71], [6.356, 0.661, 11.795], [6.221, 4.586, 7.701], [8.647, 11.253, 2.684], [6.433, 2.507, 8.679], [10.002, 11.8, 4.528], [5.353, 2.466, 10.731], [8.569, 9.68, 8.467], [8.706, 8.657, 0.11], [7.593, 11.45, 11.62], [10.886, 12.698, 13.158], [4.322, 3.361, 1.624], [3.551, 0.151, 7.691], [10.477, 11.615, 1.279], [12.736, 9.674, 13.369], [13.398, 6.6, 7.704], [11.789, 3.876, 0.701]]}}, "run_times": ["melt and quench on a learned NEP in LAMMPS, and an anneal on PET-MAD-S 1.6, 6 runs (100 atoms): 1,243 to 1,873 s each on 4 vCPUs (AMD EPYC).", "r²SCAN+rVV10 relaxation in VASP, 6 runs (100 atoms): 239 to 1,357 s each on 16 vCPUs (AMD EPYC, Intel Xeon).", "r²SCAN response to a field in VASP, 3 runs (100 atoms): 1,744 to 2,015 s each on 16 vCPUs (AMD EPYC).", "r²SCAN+rVV10 force constants in VASP, 3 runs (100 atoms): 387 to 1,050 s each on 16 vCPUs (AMD EPYC, Intel Xeon).", "r²SCAN+rVV10 elastic constants in VASP, 6 runs (100 atoms): 806 to 1,376 s each on 16 vCPUs (AMD EPYC, Intel Xeon).", "HSE06 levels in VASP, 4 runs (100 atoms): 167 to 260 s each on 16 vCPUs (AMD EPYC, Intel Xeon).", "r²SCAN optical spectrum in VASP, 4 runs (100 atoms): 433 to 663 s each on 16 vCPUs (AMD EPYC).", "r²SCAN response to a field in VASP, with no result: 76 s on 16 vCPUs (AMD EPYC)."]}